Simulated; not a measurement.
{"formula": "FePt3", "space_group": "C2/m", "property": "plasma frequency and Fermi velocity", "method": {"name": "r²SCAN", "program": "The DFT code and BoltzTraP2 26.3.1", "known_error": "In our tests on 28 metals, its plasma frequencies missed the measured ones by 13% in the median and were mostly too high, most of all in the magnets Fe and FeSn, at 1.7 and 2.6 times the measured."}, "notes": ["BoltzTraP2 interpolated the bands from 1251 irreducible k-points. The sums over the Fermi surface are at 300 K, without spin–orbit coupling. The plasma frequency is Drude's, unscreened. All electrons are taken to have one mean free path λ, which isn't calculated. Correlations that make electrons heavier are left out.", "These are the figures of the magnetic order that is given, and can change much with that order.", "The remaining notes are on the crystal's structure and ground state.", "r²SCAN puts the magnetic metals Cr, Fe and Co too low in energy beside many of their compounds, so one that has been made can seem unstable, most of all where that element is among its competing phases.", "r²SCAN can give a metal moments that are too large, or that the real one lacks, and can choose the wrong order."], "caution": "The crystal's structure or ground state is in some doubt; see the notes after the results.", "structure": {"cell": {"a": 9.185, "b": 2.749, "c": 4.747, "beta": 101.19}, "sites": [["Fe", "2a", 0, 0, 0], ["Pt", "2d", 0, 0.5, 0.5], ["Pt", "4i", 0.2572, 0, 0.7563]], "relaxed_in": "r²SCAN", "starting_structure": "a calculated one from the Alexandria database"}, "values": {"plasma_frequency_eV": 4.99, "rms_fermi_velocity_1e5_m_per_s": 4.1, "resistivity_times_mean_free_path_1e-16_ohm_m2": 8.87, "lowest_plasma_frequency_eV": 3.45, "highest_plasma_frequency_eV": 6.99, "resistivity_times_mean_free_path_along_best_axis_1e-16_ohm_m2": 4.86, "resistivity_times_mean_free_path_along_worst_axis_1e-16_ohm_m2": 16.6}, "ground_state": {"method": "r²SCAN", "program": "dft", "energy_above_hull_meV_per_atom": 88, "magnetic_order": "antiferromagnetic", "kind_of_order_is_decided_in_this_method": false}, "notes_on_the_results": {"notes": ["The plasma frequency is 6.99 eV along b, 3.76 at 20° from c and 3.45 at 2° from [101], with a root mean square of 4.99. On their own k-mesh, these sums have 0.83 states per eV and atom at the Fermi level.", "The resistivity times λ is 4.86 × 10⁻¹⁶ Ω m² along b, 13.9 at 18° from c and 16.6 at 18° from the normal to the bc plane, with a harmonic mean of 8.87.", "The remaining notes are on the crystal's structure and ground state.", "The crystal lies 88 meV per atom above another structure of this formula, a measured one (COD 9013737) in space group Pm-3m.", "The magnetic order is undecided, since the lowest states are too close to rank with confidence."]}, "run_times": {"this_property": ["r²SCAN single point with band energies, 7 runs (8 atoms, 1,728 k-points, spin-polarised): from 30 s to 51 s (both of those: bands at 417 k-points) on 16 vCPUs, summing to 4.5 min.", "BoltzTraP2, band interpolation and Boltzmann transport, 3 runs (8 atoms): from 8 s (22 bands, 180 irreducible k-points) to 19 s (24 bands, 1,251 irreducible k-points) on 4 vCPUs (AMD EPYC), summing to 39 s.", "Together these used 74 vCPU-minutes."]}}